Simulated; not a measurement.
{"material": "amorphous SiO₂/largely crystalline HfO₂ with an oxide layer of Pb", "family": "dipole layers between amorphous silica and largely crystalline hafnia", "design": {"dopant": "Pb", "codopant": null, "share": 50}, "added_cations_1e14_per_cm2": {"Pb": 7.26}, "method": "Learned potentials made this structure. NEP89 quenched the two films, and PET-MAD relaxed them, and then, with every mass set to 25 u, melted the middle of the stack at 5000 K, held it at 3200 K for 4.5 ps, cooled it to 1400 K in 9 ps and then to 100 K, and relaxed it. r²SCAN at 500 eV (PAW, Γ point, dipole correction) then relaxed it for up to 12 steps, towards 0.12 eV/Å. Atoms tagged 0 stayed where the potentials put them, and those tagged 2 moved as one body. The undoped stacks' and crystalline oxides' values were calculated beforehand in the DFT code, with the same PAW files. A threshold shift is the vacuum step of a blank, which is the same stack with a layer of HfO₂, less this stack's.", "check_against_measurements": "This method missed its check: for six elements, differences between mean shifts were 0.32 V off, where 0.25 was allowed and predicting no change gives 0.44. That supports a large change's direction, and not its size. The other quantities are unchecked. No measured shift was compared for Pb.", "limits": "There is no silicon channel, gate metal or fixed charge, and the layer was put at the interface by hand. The potentials have no explicit long-range electrostatics. PET-MAD's energies favour large dipoles more than r²SCAN's do, so it probably exaggerates differences between layers. The slab's free faces can set its gap. The melt's height is fixed by an assumed volume for each oxide, which the added thickness mostly repeats.", "note": "This is one small glass. Its step scatters from glass to glass by 0.6 to 1.2 V, depending on the layer, so only the mean of many is a prediction. A state's shares are as the DFT code divides it among the atoms, and another division would give other shares.", "zero_of_the_shifts": "The blank only adds HfO₂ to HfO₂, which should shift nothing, yet its vacuum step lies 0.26 ± 0.05 V from that of the stack with no layer, for an unknown cause. So the zero of these shifts is unsure by about that much, and those from the blank were mostly more negative than the measured ones.", "threshold_shift_of_all_cells_V": {"mean": -0.876, "standard_error": 0.071, "cells": 128, "mean_from_the_stack_with_no_layer": -0.611}, "r2SCAN": {"vacuum_step_hafnia_less_silica_eV": 1.265, "slab_gap_eV": 2.124, "highest_filled_state_shares": {"Si": 0.0, "O": 0.93, "Hf": 0.04, "Pb": 0.03}, "lowest_empty_state_shares": {"Si": 0.04, "O": 0.4, "Hf": 0.01, "Pb": 0.55}, "threshold_shift_V": -3.407, "largest_force_left_eV_per_angstrom": 0.101, "dopants": {"Pb": {"effective_coordination_number": 3.17, "oxygen_bond_angstrom": 2.349, "share_of_its_oxygens_on_Si": 0.68, "share_of_its_oxygens_on_Hf": 0.64}}, "Si_O_Si_bridges": 37, "oxygens_on_one_Si": 22, "O_O_bonds": 0}, "structure_from_the_learned_potentials": {"cell_angstrom": [10.5, 10.5, 30.0], "elements": "Si Si O O O Si O Si Si O O Si O O Si O O O O O O Si O O Si Si Si Si O O O Si O O O O Si O Si O O O O O Si O O O Si O O Si O Si O O Si O O O Si O Si O O O O O Si O Si O Hf O Hf O O O O O O O O O Hf Hf Hf Hf O O O O O O O Hf Hf Hf O O O O O Hf Hf O O O O Hf O Hf O O O Hf O Hf Hf O Hf O O Hf O O O O Hf Hf Hf O Hf O O O O O Hf O Hf O O O Pb O Pb Pb O Pb Pb Pb O O Pb O O O Pb O", "tags": "1101001110111000010010110100001001100010000000110111110001011111001110111111111111212121212221121122212222212222121221221212122121211121211112221111111111111111", "positions_angstrom": [[0.234, 5.662, 13.911], [5.655, 7.452, 9.659], [6.332, 1.3, 5.359], [3.553, 10.447, 17.11], [5.314, 8.679, 8.567], [4.929, 1.329, 6.213], [4.689, 1.768, 11.997], [8.688, 4.508, 10.59], [9.432, 9.611, 12.6], [9.841, 3.925, 7.087], [7.634, 4.01, 11.713], [8.601, 7.191, 17.606], [10.134, 3.932, 11.111], [1.359, 10.039, 5.606], [8.41, 9.022, 7.554], [3.289, 8.158, 5.786], [5.456, 6.79, 6.583], [9.036, 6.116, 10.631], [3.045, 9.826, 7.799], [9.927, 9.384, 7.125], [4.389, 6.522, 10.179], [8.284, 3.799, 7.548], [2.058, 2.905, 11.4], [8.293, 10.123, 11.579], [10.483, 0.13, 6.251], [2.366, 4.468, 15.658], [7.74, 1.018, 6.134], [6.879, 6.454, 7.277], [4.402, 2.863, 6.293], [0.426, 1.409, 7.121], [9.407, 7.996, 12.439], [3.821, 6.833, 6.565], [3.861, 0.31, 5.523], [4.34, 8.161, 18.491], [6.045, 0.065, 20.713], [8.003, 7.577, 6.948], [0.567, 2.962, 7.513], [3.082, 6.84, 8.044], [1.104, 3.746, 10.438], [7.867, 2.301, 7.12], [8.279, 9.181, 9.146], [9.19, 0.723, 5.38], [6.716, 6.516, 8.896], [3.444, 5.372, 5.939], [4.472, 10.071, 8.572], [1.948, 3.514, 6.938], [1.579, 4.967, 16.969], [3.843, 10.412, 10.084], [2.856, 9.693, 6.169], [1.344, 4.563, 14.341], [8.151, 0.694, 16.333], [3.286, 5.737, 9.211], [6.234, 0.22, 10.344], [3.831, 8.832, 17.093], [8.104, 3.951, 9.14], [0.556, 2.949, 9.131], [3.469, 4.04, 6.889], [0.299, 10.357, 12.222], [7.447, 10.14, 6.916], [2.441, 8.03, 16.747], [8.409, 0.889, 14.777], [0.393, 0.059, 16.202], [10.21, 7.02, 11.368], [0.634, 6.125, 12.385], [3.98, 4.497, 8.394], [5.157, 0.792, 7.747], [0.572, 7.894, 10.353], [8.946, 9.964, 14.117], [4.889, 0.323, 11.331], [7.414, 4.981, 6.852], [7.341, 9.539, 10.445], [9.232, 5.015, 13.899], [7.932, 3.447, 13.596], [0.873, 7.605, 19.113], [7.425, 1.771, 20.318], [2.872, 5.49, 19.746], [7.974, 0.14, 19.133], [0.197, 6.942, 14.883], [7.704, 6.74, 16.353], [4.768, 8.635, 15.711], [4.297, 1.727, 19.121], [9.3, 2.333, 20.949], [2.381, 9.573, 24.632], [5.841, 7.981, 20.998], [2.379, 2.888, 23.106], [3.139, 1.902, 17.47], [5.879, 8.137, 23.112], [7.444, 9.014, 20.343], [4.129, 6.734, 22.626], [5.678, 2.751, 21.028], [9.381, 9.569, 24.637], [7.629, 9.256, 22.819], [2.379, 1.512, 24.579], [9.348, 8.639, 20.993], [7.397, 3.187, 19.008], [4.131, 0.223, 24.204], [0.862, 8.597, 15.798], [0.779, 2.108, 20.213], [2.38, 6.763, 24.582], [0.63, 9.256, 22.816], [0.632, 6.735, 22.625], [7.652, 7.814, 18.771], [0.629, 4.006, 22.814], [5.88, 2.889, 23.107], [7.631, 0.222, 24.205], [2.377, 4.321, 24.633], [7.628, 6.736, 22.626], [5.427, 5.426, 19.904], [4.128, 1.485, 22.623], [7.63, 5.472, 24.205], [0.632, 1.484, 22.621], [9.38, 2.888, 23.106], [0.378, 4.059, 19.782], [5.881, 4.317, 24.636], [9.453, 5.956, 18.187], [4.129, 5.472, 24.207], [7.631, 1.484, 22.622], [9.436, 10.415, 17.686], [0.63, 5.472, 24.204], [9.38, 6.759, 24.579], [0.832, 9.041, 20.406], [4.13, 4.007, 22.818], [2.567, 8.088, 21.043], [9.38, 8.138, 23.11], [2.238, 0.127, 20.583], [4.133, 9.259, 22.815], [9.38, 1.508, 24.575], [4.074, 3.748, 17.836], [2.381, 8.139, 23.109], [4.116, 0.723, 20.77], [0.631, 0.223, 24.202], [3.651, 5.402, 15.283], [4.159, 7.072, 20.227], [1.48, 2.104, 18.329], [5.879, 9.566, 24.641], [9.56, 8.486, 17.109], [9.38, 4.319, 24.634], [2.634, 2.777, 20.948], [4.207, 3.836, 19.856], [0.075, 0.154, 19.312], [0.992, 5.597, 18.766], [5.881, 1.507, 24.574], [7.63, 4.007, 22.816], [5.877, 6.758, 24.581], [5.43, 5.201, 16.76], [1.977, 9.242, 14.298], [3.597, 7.697, 13.986], [4.976, 0.416, 14.523], [4.838, 9.78, 12.575], [3.854, 3.733, 12.299], [1.188, 1.136, 14.21], [7.967, 5.052, 20.046], [9.427, 2.107, 14.35], [2.764, 2.852, 15.641], [7.5, 6.657, 14.239], [7.073, 1.478, 14.016], [6.63, 4.474, 14.552], [6.486, 8.183, 10.841], [1.037, 10.0, 10.084], [1.99, 5.122, 9.982]]}, "structure_after_r2SCAN": {"cell_angstrom": [10.5, 10.5, 30.0], "elements": "Si Si O O O Si O Si Si O O Si O O Si O O O O O O Si O O Si Si Si Si O O O Si O O O O Si O Si O O O O O Si O O O Si O O Si O Si O O Si O O O Si O Si O O O O O Si O Si O Hf O Hf O O O O O O O O O Hf Hf Hf Hf O O O O O O O Hf Hf Hf O O O O O Hf Hf O O O O Hf O Hf O O O Hf O Hf Hf O Hf O O Hf O O O O Hf Hf Hf O Hf O O O O O Hf O Hf O O O Pb O Pb Pb O Pb Pb Pb O O Pb O O O Pb O", "tags": "1101001110111000010010110100001001100010000000110111110001011111001110111111111111212121212221121122212222212222121221221212122121211121211112221111111111111111", "positions_angstrom": [[0.5, 5.807, 13.736], [5.661, 7.46, 9.662], [6.332, 1.3, 5.359], [3.979, 10.547, 16.803], [5.314, 8.679, 8.567], [4.929, 1.329, 6.213], [4.785, 1.907, 11.818], [8.729, 4.594, 10.547], [9.538, 9.699, 12.477], [9.841, 3.925, 7.087], [7.668, 4.232, 11.7], [9.048, 7.348, 17.383], [10.141, 3.958, 11.095], [1.359, 10.039, 5.606], [8.41, 9.022, 7.554], [3.289, 8.158, 5.786], [5.456, 6.79, 6.583], [9.169, 6.178, 10.475], [3.045, 9.826, 7.799], [9.927, 9.384, 7.125], [4.392, 6.531, 10.171], [8.284, 3.799, 7.548], [2.091, 2.949, 11.387], [8.286, 10.156, 11.561], [10.483, 0.13, 6.251], [2.699, 4.591, 15.368], [7.74, 1.018, 6.134], [6.879, 6.454, 7.277], [4.402, 2.863, 6.293], [0.426, 1.409, 7.121], [9.554, 8.082, 12.291], [3.821, 6.833, 6.565], [3.861, 0.31, 5.523], [4.806, 8.263, 18.188], [6.504, 0.205, 20.439], [8.003, 7.577, 6.948], [0.567, 2.962, 7.513], [3.082, 6.84, 8.044], [1.117, 3.759, 10.436], [7.867, 2.301, 7.12], [8.279, 9.181, 9.146], [9.19, 0.723, 5.38], [6.716, 6.516, 8.896], [3.444, 5.372, 5.939], [4.472, 10.071, 8.572], [1.948, 3.514, 6.938], [1.986, 5.074, 16.71], [3.864, 10.444, 10.069], [2.856, 9.693, 6.169], [1.614, 4.676, 14.093], [8.516, 0.907, 16.189], [3.286, 5.741, 9.212], [6.262, 0.242, 10.233], [4.292, 8.932, 16.81], [8.104, 3.951, 9.14], [0.556, 2.949, 9.131], [3.469, 4.04, 6.889], [0.368, 10.46, 12.025], [7.447, 10.14, 6.916], [2.941, 8.1, 16.386], [8.709, 1.075, 14.626], [0.812, 0.206, 15.95], [10.336, 7.109, 11.199], [0.812, 6.234, 12.176], [3.98, 4.497, 8.394], [5.157, 0.792, 7.747], [0.647, 7.99, 10.147], [9.145, 10.097, 14.001], [4.955, 0.432, 11.261], [7.414, 4.981, 6.852], [7.344, 9.557, 10.436], [9.489, 5.202, 13.778], [8.178, 3.638, 13.541], [1.388, 7.806, 18.767], [7.903, 1.908, 20.052], [3.364, 5.62, 19.424], [8.446, 0.263, 18.9], [0.594, 7.1, 14.676], [8.131, 6.871, 16.153], [5.231, 8.777, 15.416], [4.761, 1.852, 18.795], [9.785, 2.471, 20.652], [2.867, 9.704, 24.34], [6.305, 8.116, 20.709], [2.865, 3.02, 22.815], [3.592, 2.036, 17.175], [6.365, 8.268, 22.82], [7.922, 9.155, 20.109], [4.616, 6.865, 22.334], [6.128, 2.873, 20.727], [9.867, 9.7, 24.345], [8.115, 9.387, 22.528], [2.865, 1.643, 24.287], [9.845, 8.778, 20.698], [7.868, 3.317, 18.747], [4.618, 0.354, 23.912], [1.282, 8.728, 15.611], [1.254, 2.258, 19.95], [2.866, 6.894, 24.29], [1.116, 9.387, 22.524], [1.118, 6.866, 22.333], [8.091, 7.922, 18.555], [1.115, 4.137, 22.522], [6.366, 3.02, 22.815], [8.117, 0.353, 23.913], [2.863, 4.452, 24.341], [8.114, 6.867, 22.334], [5.907, 5.54, 19.628], [4.614, 1.616, 22.331], [8.116, 5.603, 23.913], [1.118, 1.615, 22.329], [9.866, 3.019, 22.814], [0.885, 4.21, 19.512], [6.367, 4.448, 24.344], [9.947, 6.135, 17.932], [4.615, 5.604, 23.915], [8.117, 1.615, 22.33], [9.876, 10.598, 17.455], [1.116, 5.603, 23.912], [9.866, 6.89, 24.287], [1.321, 9.193, 20.118], [4.616, 4.138, 22.526], [3.052, 8.22, 20.741], [9.866, 8.269, 22.819], [2.723, 0.27, 20.284], [4.619, 9.39, 22.523], [9.866, 1.639, 24.283], [4.538, 3.874, 17.505], [2.867, 8.27, 22.817], [4.594, 0.871, 20.484], [1.117, 0.354, 23.911], [3.959, 5.513, 14.928], [4.634, 7.19, 19.987], [1.962, 2.246, 18.046], [6.365, 9.698, 24.349], [9.956, 8.669, 16.871], [9.866, 4.45, 24.342], [3.138, 2.911, 20.649], [4.682, 3.948, 19.553], [0.544, 0.325, 19.041], [1.456, 5.755, 18.504], [6.367, 1.638, 24.282], [8.116, 4.138, 22.525], [6.363, 6.889, 24.29], [5.657, 5.546, 16.56], [2.284, 9.396, 14.037], [3.907, 7.888, 13.678], [5.307, 0.524, 14.491], [4.986, 9.914, 12.509], [3.886, 3.809, 12.378], [1.457, 1.276, 13.961], [8.372, 5.208, 19.81], [9.739, 2.262, 14.169], [3.121, 2.977, 15.303], [7.702, 6.847, 14.107], [7.368, 1.674, 13.888], [6.912, 4.641, 14.545], [6.49, 8.2, 10.838], [1.104, 10.11, 9.942], [1.969, 5.131, 9.92]]}, "run_times": ["melt and quench of 2 cells with the learned potential PET-MAD, 64 runs (160 atoms): 1,930 to 5,071 s each on 4 vCPUs (AMD EPYC, Intel Xeon).", "r²SCAN relaxation, 128 runs (160 atoms): 90 to 915 s each on 16 vCPUs (AMD EPYC, Intel Xeon).", "HSE06 single point, 4 runs (160 atoms): 415 to 471 s each on 16 vCPUs (AMD EPYC)."]}